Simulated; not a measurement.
{"material": "amorphous As₂₆Se₄₆Te₂₈", "family": "selector and phase-change alloys", "design": {"base": "Se", "second": "Te", "second_percent": 28, "third": "As", "third_percent": 26, "fourth": null, "fourth_percent": 0}, "nominal_atomic_percent": {"As": 26.0, "Se": 46.0, "Te": 28.0}, "method": "One cell of this glass, which learned potentials quenched from the melt and DFT then relaxed. One cell's values scatter about the glass's. The melts were cooled under a load, which was chosen to bring six trial glasses near their measured densities. So fast a quench leaves more disorder than a real glass has, and the composition may really crystallise or unmix. VASP then calculated the cells in r²SCAN+rVV10 at one k-point, without spin. A cell counts as relaxed if no force is over 0.15 eV/Å. A learned potential proposes how the ions follow a strain or a field, and directions in which it slides are pinned. That can leave one cell's modulus a fifth too high. The moduli are Voigt's averages, an upper bound. Neighbours are counted within 0.4 Å of the sum of their covalent radii but not across four-membered rings, and their means are over the atoms. The mean bond length averages each kind of bond's median. The formation energy is from the elements' crystals and molecules, whose runs had their own cutoff and k-meshes, with no correction. The electrons' responses are plain r²SCAN's. The spectrum is of independent electrons on a finer mesh, with the empty bands raised by HSE06's shift. Tauc's line is fitted where α is 100,000 to 400,000 per cm. The index is at 1550 nm, from that spectrum alone. The index leaves out the defects' absorption, below the Tauc gap or under 0.25 eV in r²SCAN. A nearly gapless cell's index can be a fifth from the others'.", "check_against_measurements": {"summary": "Against measurements on chalcogenide films and glasses, this method's mean error, and its root-mean-square error in a change, were: density 3% low and 4% (32 cases, and 1 with no value); Young's modulus 14% low and 20% (32 cases); index 7% high and 11% (18 cases); dielectric constant κ 4% high and 24% (8 cases, and 2 with no value); Tauc gap 22% low and 29% (27 cases). Over amorphous materials of all sorts, they were 1% high and 2% for 50 bond lengths, and 1% high and 13% for 53 coordination numbers. Between like materials the Tauc gap did no better than predicting no change. There were too few cases to judge dielectric constant κ. No formation energy or thermal conductivity was compared.", "properties": {"density": {"bar": "met", "least_change_taken_as_resolved": "10%"}, "Young's modulus": {"bar": "missed, with an error in a change of 20%, against a bar of 13% and 44% for predicting no change", "least_change_taken_as_resolved": "22%"}, "refractive index": {"bar": "missed, with an error in a change of 11%, against a bar of 3.5% and 22% for predicting no change", "least_change_taken_as_resolved": "13%"}, "mean bond length": {"bar": "missed, with an error in a change of 2.7% among films, against a bar of 2% and 22% for predicting no change", "least_change_taken_as_resolved": "4%"}, "mean coordination number": {"bar": "missed, with an error in a change of 13% (15% among films), against a bar of 10% and 69% for predicting no change", "least_change_taken_as_resolved": "17%"}}, "failed": {"Tauc gap, between like materials": "an error in a change of 29%, against a bar of 9% and 24% for predicting no change"}}, "atoms_in_the_cell": {"As": 26, "Se": 46, "Te": 28}, "density_g_per_cm3": 4.861, "youngs_modulus_gpa": 17.185, "mean_coordination": 2.32, "mean_bond_length_angstrom": 2.531, "formation_energy_ev_per_atom": 0.018, "bulk_modulus_gpa": 14.065, "shear_modulus_gpa": 6.628, "failures": [], "structure_from_the_learned_potential": {"cubic_cell_side_angstrom": 14.54, "positions_angstrom": {"As": [[12.825, 7.837, 5.766], [12.437, 3.119, 8.991], [9.93, 14.483, 2.836], [6.585, 4.166, 2.634], [7.895, 1.777, 4.981], [6.756, 4.818, 11.044], [1.986, 11.674, 6.675], [12.229, 6.536, 1.493], [6.276, 5.627, 6.338], [1.092, 5.7, 10.438], [4.738, 13.149, 4.037], [14.357, 12.788, 13.684], [7.084, 8.485, 6.017], [9.219, 4.245, 13.295], [10.029, 7.843, 13.249], [0.988, 9.395, 9.114], [3.444, 7.437, 12.072], [7.734, 1.26, 0.103], [2.002, 12.935, 1.679], [6.28, 8.3, 2.53], [3.033, 6.51, 2.272], [12.891, 3.842, 5.784], [2.271, 10.323, 13.367], [13.047, 3.158, 2.558], [9.23, 11.935, 11.474], [7.913, 7.647, 9.174]], "Se": [[3.393, 6.393, 9.882], [1.203, 3.972, 0.767], [8.505, 2.919, 1.809], [11.386, 4.676, 7.434], [9.18, 4.631, 10.903], [13.01, 9.179, 3.723], [10.32, 8.917, 11.144], [7.824, 5.065, 4.525], [7.49, 1.706, 7.287], [4.794, 14.171, 9.488], [6.81, 4.42, 13.434], [12.016, 12.451, 13.975], [9.859, 6.465, 1.955], [1.394, 11.981, 8.991], [3.789, 1.845, 13.578], [4.368, 11.133, 7.147], [0.219, 11.402, 1.092], [3.45, 4.755, 0.672], [14.464, 1.031, 10.649], [6.647, 10.657, 2.081], [3.029, 11.581, 3.377], [0.135, 6.786, 8.523], [8.205, 14.013, 4.534], [0.979, 7.386, 1.35], [6.66, 7.235, 11.216], [0.418, 11.131, 12.045], [1.017, 7.383, 12.236], [4.271, 8.248, 1.169], [13.172, 9.949, 9.142], [7.974, 5.46, 8.013], [5.992, 8.655, 8.141], [3.805, 9.789, 11.564], [12.336, 7.769, 13.926], [13.784, 5.877, 4.747], [11.219, 3.232, 4.136], [8.786, 13.751, 0.873], [12.422, 4.41, 10.981], [10.411, 7.543, 5.669], [12.204, 4.294, 0.587], [8.786, 12.663, 9.231], [11.024, 12.359, 3.064], [9.512, 1.845, 13.118], [1.7, 9.243, 6.8], [5.154, 8.76, 4.606], [9.684, 9.894, 14.537], [3.453, 2.43, 9.946]], "Te": [[1.172, 2.535, 8.839], [5.806, 13.231, 7.33], [12.809, 0.847, 1.366], [9.704, 8.551, 3.42], [6.781, 0.72, 10.695], [12.368, 7.612, 9.881], [8.166, 10.899, 5.662], [9.809, 10.712, 7.823], [4.928, 0.248, 1.981], [5.295, 2.247, 4.108], [13.108, 13.602, 3.96], [3.388, 0.109, 5.878], [1.394, 1.446, 0.014], [1.986, 3.772, 4.151], [10.441, 1.409, 9.314], [7.028, 13.182, 12.492], [13.444, 13.51, 8.061], [11.331, 13.508, 11.713], [5.159, 3.311, 7.045], [3.55, 12.546, 14.068], [7.186, 10.231, 14.188], [14.075, 2.752, 12.455], [1.252, 1.102, 4.301], [0.99, 8.944, 3.423], [13.306, 11.627, 6.074], [11.358, 0.498, 6.898], [2.581, 4.693, 6.661], [3.515, 3.888, 12.039]]}}, "structure_relaxed_by_dft": {"cubic_cell_side_angstrom": 14.623, "positions_angstrom": {"As": [[12.852, 7.957, 5.779], [12.604, 3.49, 9.062], [9.775, 14.532, 2.963], [6.611, 4.183, 2.904], [8.018, 1.681, 5.289], [6.853, 4.638, 10.991], [2.344, 11.879, 7.081], [12.01, 6.75, 1.296], [6.496, 5.672, 6.389], [0.975, 5.682, 10.486], [4.664, 13.209, 4.312], [14.418, 12.814, 13.577], [6.74, 8.424, 6.11], [9.181, 4.22, 13.448], [9.808, 7.778, 13.097], [0.896, 9.753, 9.33], [3.342, 7.187, 12.366], [7.672, 1.322, 0.308], [2.078, 13.158, 1.616], [6.076, 8.094, 2.633], [2.825, 6.243, 2.127], [13.06, 4.123, 5.822], [2.139, 10.157, 13.609], [13.157, 3.463, 2.522], [10.449, 12.001, 10.699], [7.42, 7.862, 9.227]], "Se": [[3.395, 6.217, 10.149], [1.456, 3.276, 1.233], [8.492, 2.999, 1.922], [11.493, 4.966, 7.438], [9.284, 4.524, 11.048], [13.237, 9.434, 3.859], [9.989, 8.488, 10.822], [8.081, 4.897, 4.7], [7.596, 1.715, 7.579], [5.32, 14.301, 10.094], [6.735, 4.206, 13.386], [12.04, 12.814, 13.735], [9.639, 6.671, 1.773], [1.448, 12.232, 9.311], [3.801, 1.394, 13.367], [4.663, 11.418, 7.687], [0.146, 11.773, 1.132], [3.338, 4.515, 0.45], [14.506, 1.469, 10.562], [6.54, 10.375, 1.987], [2.859, 11.83, 3.523], [0.244, 6.999, 8.629], [8.246, 13.968, 4.812], [0.773, 7.181, 1.269], [6.515, 7.037, 11.316], [0.16, 10.784, 12.322], [0.909, 7.114, 12.484], [4.036, 8.137, 1.288], [13.092, 10.14, 8.938], [8.165, 5.743, 8.144], [5.31, 8.2, 8.05], [3.646, 9.552, 11.808], [12.151, 7.719, 13.691], [13.974, 6.12, 4.743], [11.377, 3.567, 4.16], [8.592, 13.791, 1.031], [12.529, 4.784, 11.089], [10.417, 7.623, 5.505], [12.155, 4.445, 0.553], [9.819, 12.796, 8.538], [11.168, 12.589, 3.056], [9.6, 1.793, 13.55], [1.845, 9.465, 7.15], [4.863, 8.63, 4.645], [9.401, 9.995, 14.064], [3.314, 2.007, 9.562]], "Te": [[1.1, 2.945, 8.705], [6.015, 13.649, 7.706], [12.926, 1.064, 1.445], [9.477, 8.66, 3.364], [7.454, 0.412, 11.303], [12.445, 7.771, 9.78], [7.727, 10.874, 5.742], [10.079, 10.616, 7.152], [4.943, 0.294, 2.328], [5.362, 2.231, 4.409], [13.116, 14.045, 3.928], [3.494, 0.237, 6.224], [1.386, 1.219, 14.244], [2.064, 3.77, 4.281], [10.632, 1.703, 9.193], [8.297, 12.554, 12.154], [13.552, 13.846, 8.171], [11.867, 14.103, 11.463], [5.196, 3.522, 7.298], [3.481, 12.398, 14.076], [6.862, 9.893, 14.148], [14.086, 3.034, 12.532], [1.192, 1.216, 4.854], [0.999, 8.951, 3.184], [13.67, 12.0, 6.188], [11.83, 0.988, 6.797], [2.784, 4.972, 6.702], [3.737, 3.377, 11.723]]}}, "run_times": ["melt and quench on a learned NEP in LAMMPS, and an anneal on PET-MAD-S 1.6, 6 runs (100 atoms): 668 to 1,091 s each on 4 vCPUs (AMD EPYC, Intel Xeon).", "r²SCAN+rVV10 relaxation in VASP, 6 runs (100 atoms): 685 to 2,432 s each on 16 vCPUs (AMD EPYC, Intel Xeon).", "r²SCAN response to a field in VASP (100 atoms): 2,535 s on 16 vCPUs (Intel Xeon).", "r²SCAN+rVV10 force constants in VASP (100 atoms): 778 s on 16 vCPUs (AMD EPYC).", "r²SCAN+rVV10 elastic constants in VASP, 6 runs (100 atoms): 889 to 1,461 s each on 16 vCPUs (AMD EPYC).", "HSE06 levels in VASP, 4 runs (100 atoms): 225 to 310 s each on 16 vCPUs (AMD EPYC).", "r²SCAN optical spectrum in VASP, 4 runs (100 atoms): 630 to 842 s each on 16 vCPUs (AMD EPYC).", "r²SCAN response to a field in VASP, with no result, 3 runs: 66 to 12,609 s each on 16 vCPUs (AMD EPYC, Intel Xeon)."]}